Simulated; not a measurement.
{"material": "amorphous Al₆₃La₃₂Si₅ oxide", "family": "amorphous high-κ oxides", "design": {"base": "Al", "second": "La", "second_percent": 32, "third": "Si", "third_percent": 5, "fourth": null, "fourth_percent": 0, "nitrogen": 0}, "nominal_atomic_percent": {"Al": 24.95, "La": 12.67, "O": 60.4, "Si": 1.98}, "method": "One cell of this glass, which learned potentials quenched from the melt and DFT then relaxed. One cell's values scatter about the glass's. Springs kept the hot anions from pairing. So fast a quench leaves more disorder than a real glass has, and the composition may really crystallise or unmix. VASP then calculated the cells in r²SCAN+rVV10 at one k-point, without spin. A cell counts as relaxed if no force is over 0.15 eV/Å. A learned potential proposes how the ions follow a strain or a field, and directions in which it slides are pinned. That can leave one cell's modulus a fifth too high. The moduli are Voigt's averages, an upper bound. Neighbours are counted within 1.32 times the cation's usual distance to its three nearest anions, and their means are over the cations. The mean bond length averages each kind of bond's median. The formation energy is from the elements' crystals and molecules, whose runs had their own cutoff and k-meshes, with no correction. The electrons' responses are plain r²SCAN's. The spectrum is of independent electrons on a finer mesh, with the empty bands raised by HSE06's shift. Tauc's line is fitted where α is 30,000 to 200,000 per cm, and no gap is given where it ends well below the cells' lowest transitions. The index is at 633 nm, from ε∞ in a finite field, with that spectrum's dispersion.", "check_against_measurements": {"summary": "Against measurements on dense films and bulk glasses of oxides and oxynitrides, this method's mean error, and its root-mean-square error in a change, were: density 1% low and 5% (45 cases); Young's modulus 18% low and 21% (29 cases); index 1% high and 3% (34 cases); dielectric constant κ 3% low and 37% (76 cases); Tauc gap 13% low and 23% (31 cases, and 1 with no value). Over amorphous materials of all sorts, they were 1% high and 2% for 50 bond lengths, and 1% high and 13% for 53 coordination numbers. No formation energy or thermal conductivity was compared.", "properties": {"density": {"bar": "met", "least_change_taken_as_resolved": "12%"}, "Young's modulus": {"bar": "missed, with an error in a change of 21% (23% among films), against a bar of 11% and 64% for predicting no change", "least_change_taken_as_resolved": "26%"}, "refractive index": {"bar": "missed, with an error in a change of 4.1% among films, against a bar of 3.5% and 19% for predicting no change", "least_change_taken_as_resolved": "7%"}, "dielectric constant κ": {"bar": "missed, with an error in a change of 37% (45% among films), against a bar of 15% and 90% for predicting no change", "least_change_taken_as_resolved": "57%"}, "Tauc gap": {"bar": "missed, with an error in a change of 23%, against a bar of 9% and 39% for predicting no change", "least_change_taken_as_resolved": "26%"}, "mean bond length": {"bar": "missed, with an error in a change of 2.7% among films, against a bar of 2% and 22% for predicting no change", "least_change_taken_as_resolved": "4%"}, "mean coordination number": {"bar": "missed, with an error in a change of 13% (15% among films), against a bar of 10% and 69% for predicting no change", "least_change_taken_as_resolved": "17%"}}}, "atoms_in_the_cell": {"Al": 25, "La": 13, "O": 61, "Si": 2}, "density_g_per_cm3": 4.345, "youngs_modulus_gpa": 102.313, "mean_coordination": 5.1, "mean_bond_length_angstrom": 2.103, "formation_energy_ev_per_atom": -3.402, "bulk_modulus_gpa": 94.231, "shear_modulus_gpa": 38.783, "failures": [], "structure_from_the_learned_potential": {"cubic_cell_side_angstrom": 11.03, "positions_angstrom": {"Al": [[3.34, 0.698, 10.62], [7.976, 9.324, 7.777], [6.75, 1.297, 7.181], [7.455, 3.625, 3.192], [9.874, 3.98, 4.904], [2.978, 5.588, 3.011], [0.593, 4.423, 1.115], [8.747, 9.149, 0.899], [8.542, 7.192, 9.653], [5.59, 2.226, 9.465], [4.331, 8.847, 3.773], [8.414, 0.818, 9.331], [3.756, 7.146, 6.364], [6.11, 5.801, 3.515], [8.668, 6.113, 1.42], [10.774, 2.613, 10.426], [2.731, 0.068, 5.211], [7.819, 4.374, 9.956], [8.886, 3.557, 7.293], [8.633, 1.125, 5.111], [1.487, 7.656, 9.466], [10.727, 4.979, 9.172], [5.237, 10.034, 6.289], [6.04, 10.471, 10.8], [3.992, 9.115, 8.892]], "La": [[0.306, 10.4, 10.151], [3.206, 4.929, 8.932], [7.033, 6.225, 6.826], [0.749, 1.931, 7.022], [9.251, 1.223, 1.915], [0.341, 8.017, 2.096], [1.879, 1.74, 2.626], [4.44, 2.868, 5.425], [8.055, 8.855, 4.244], [4.006, 7.537, 0.662], [10.821, 7.44, 6.832], [5.701, 0.365, 2.825], [4.886, 3.621, 1.177]], "O": [[10.69, 8.861, 4.396], [5.085, 8.841, 2.213], [5.462, 2.337, 7.73], [2.341, 7.095, 2.452], [3.091, 10.561, 9.312], [9.443, 8.27, 10.626], [3.948, 2.337, 10.118], [1.068, 6.095, 8.828], [6.945, 2.355, 2.125], [9.605, 6.309, 8.595], [10.175, 10.069, 1.351], [6.982, 1.657, 5.501], [4.181, 0.366, 6.154], [6.702, 10.489, 7.183], [10.422, 5.703, 1.506], [0.636, 8.758, 8.413], [7.404, 10.261, 0.859], [9.493, 3.916, 10.184], [1.205, 10.481, 5.874], [0.618, 1.577, 9.241], [6.627, 0.724, 9.649], [0.005, 2.728, 1.242], [5.734, 9.622, 4.683], [4.807, 0.376, 0.602], [0.038, 0.482, 3.673], [8.649, 7.79, 2.081], [8.268, 1.893, 7.932], [9.484, 1.284, 10.599], [3.211, 10.249, 3.767], [8.111, 0.201, 3.66], [1.437, 8.291, 0.061], [3.222, 7.559, 9.218], [6.184, 4.197, 4.304], [7.905, 5.97, 10.81], [7.434, 5.231, 2.349], [3.016, 4.753, 4.561], [6.476, 3.382, 10.435], [1.942, 0.609, 0.617], [9.628, 10.835, 5.785], [9.144, 3.326, 3.468], [2.275, 1.762, 5.028], [4.335, 8.758, 7.142], [8.793, 4.849, 5.947], [8.586, 8.299, 6.45], [4.174, 5.363, 10.848], [8.996, 10.322, 8.767], [2.043, 6.461, 6.307], [4.212, 2.173, 3.047], [2.311, 3.828, 6.846], [7.333, 7.926, 8.644], [10.567, 3.817, 7.829], [4.664, 5.864, 7.14], [7.624, 4.449, 8.227], [0.427, 4.715, 5.046], [2.114, 4.341, 2.024], [3.976, 7.446, 4.691], [0.876, 4.169, 10.387], [9.695, 2.445, 5.815], [5.27, 9.097, 10.094], [4.682, 5.702, 2.5], [6.833, 6.949, 4.557]], "Si": [[10.93, 10.415, 4.868], [1.894, 4.927, 5.716]]}}, "structure_relaxed_by_dft": {"cubic_cell_side_angstrom": 11.031, "positions_angstrom": {"Al": [[3.329, 0.707, 10.59], [7.972, 9.335, 7.771], [6.793, 1.309, 7.105], [7.412, 3.556, 3.268], [9.893, 3.922, 4.955], [3.024, 5.595, 3.006], [0.614, 4.431, 1.148], [8.741, 9.133, 0.908], [8.532, 7.194, 9.669], [5.598, 2.211, 9.432], [4.298, 8.839, 3.758], [8.408, 0.823, 9.309], [3.759, 7.136, 6.347], [6.146, 5.796, 3.529], [8.69, 6.101, 1.461], [10.782, 2.636, 10.441], [2.696, 0.064, 5.216], [7.816, 4.377, 9.978], [8.908, 3.561, 7.33], [8.681, 1.258, 4.958], [1.503, 7.67, 9.469], [10.73, 5.004, 9.202], [5.228, 10.038, 6.275], [6.044, 10.475, 10.788], [4.002, 9.114, 8.873]], "La": [[0.3, 10.404, 10.157], [3.213, 4.946, 8.922], [7.028, 6.226, 6.832], [0.785, 1.934, 7.077], [9.205, 1.192, 1.85], [0.358, 8.033, 2.105], [1.868, 1.729, 2.63], [4.426, 2.862, 5.436], [8.058, 8.903, 4.267], [4.016, 7.549, 0.642], [10.83, 7.457, 6.851], [5.679, 0.345, 2.804], [4.871, 3.591, 1.159]], "O": [[10.696, 8.872, 4.385], [5.057, 8.866, 2.195], [5.482, 2.311, 7.693], [2.363, 7.094, 2.443], [3.095, 10.558, 9.293], [9.445, 8.276, 10.628], [3.945, 2.342, 10.073], [1.07, 6.111, 8.847], [6.904, 2.367, 2.111], [9.608, 6.326, 8.613], [10.171, 10.067, 1.345], [7.019, 1.719, 5.438], [4.162, 0.359, 6.136], [6.706, 10.503, 7.147], [10.44, 5.699, 1.565], [0.655, 8.777, 8.418], [7.404, 10.255, 0.849], [9.492, 3.933, 10.208], [1.147, 10.523, 5.882], [0.666, 1.598, 9.291], [6.635, 0.716, 9.647], [11.014, 2.747, 1.27], [5.706, 9.622, 4.663], [4.805, 0.397, 0.564], [11.027, 0.508, 3.65], [8.651, 7.784, 2.098], [8.256, 1.918, 7.939], [9.499, 1.297, 10.558], [3.158, 10.226, 3.778], [8.058, 0.199, 3.589], [1.453, 8.306, 0.063], [3.231, 7.559, 9.202], [6.146, 4.2, 4.33], [7.911, 5.973, 10.852], [7.539, 5.175, 2.449], [3.025, 4.759, 4.554], [6.471, 3.372, 10.417], [1.958, 0.598, 0.627], [9.531, 10.859, 5.681], [9.039, 3.024, 3.672], [2.256, 1.764, 5.028], [4.35, 8.742, 7.125], [8.788, 4.818, 5.942], [8.6, 8.306, 6.458], [4.176, 5.363, 10.847], [9.006, 10.335, 8.745], [2.04, 6.46, 6.31], [4.201, 2.153, 3.048], [2.324, 3.831, 6.84], [7.333, 7.932, 8.646], [10.588, 3.841, 7.871], [4.661, 5.838, 7.113], [7.642, 4.473, 8.244], [0.424, 4.709, 5.039], [2.148, 4.334, 2.032], [3.964, 7.43, 4.673], [0.875, 4.192, 10.419], [9.765, 2.43, 5.923], [5.273, 9.101, 10.083], [4.731, 5.697, 2.488], [6.841, 6.962, 4.573]], "Si": [[10.887, 10.442, 4.854], [1.898, 4.927, 5.706]]}}, "run_times": ["melt and quench on the learned potential PET-MAD-S 1.6 (with VASP's single points, to correct its pressure), 6 runs (101 atoms): 7,102 to 9,101 s each on 4 vCPUs (AMD EPYC).", "r²SCAN+rVV10 relaxation in VASP, 6 runs (101 atoms): 288 to 830 s each on 16 vCPUs (AMD EPYC, Intel Xeon).", "r²SCAN response to a field in VASP, 4 runs (101 atoms): 1,281 to 3,674 s each on 16 vCPUs (AMD EPYC, Intel Xeon).", "r²SCAN response to a field in VASP (again, by damped steps, as the Born charges had missed their sum rule), 2 runs (101 atoms): 1,384 to 2,342 s each on 16 vCPUs (AMD EPYC, Intel Xeon).", "r²SCAN+rVV10 force constants in VASP, 4 runs (101 atoms): 559 to 1,288 s each on 16 vCPUs (AMD EPYC, Intel Xeon).", "r²SCAN+rVV10 elastic constants in VASP, 6 runs (101 atoms): 1,326 to 1,833 s each on 16 vCPUs (AMD EPYC, Intel Xeon).", "HSE06 levels in VASP, 4 runs (101 atoms): 164 to 417 s each on 16 vCPUs (AMD EPYC, Intel Xeon).", "r²SCAN optical spectrum in VASP, 4 runs (101 atoms): 874 to 1,149 s each on 16 vCPUs (AMD EPYC, Intel Xeon)."]}